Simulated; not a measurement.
{"formula": "Cs3Ce3ThTe8", "space_group": "R-3m", "property": "band gap", "method": {"name": "HSE06, without phonons or spin–orbit coupling", "program": "dft", "known_error": "We have no test on such magnets, and in our tests on 44 magnetic insulators of 3d metals HSE06 missed the measured gap by 0.7 eV on average."}, "notes": ["The least direct gap is taken within one spin.", "Spin–orbit coupling, which is left out, splits a partly filled f shell, and may change this gap markedly.", "The remaining notes are on the crystal's structure and ground state.", "r²SCAN leaves the 4f electron of trivalent Ce at the Fermi level, which can make an insulator a metal. A partly filled 4f shell has several states in r²SCAN, and a calculation can end in one that is up to 0.1 eV per atom above the lowest.", "r²SCAN+rVV10 can choose the wrong magnetic order, or give one to a crystal that really has none."], "caution": "The crystal's structure or ground state is in some doubt; see the notes after the results.", "structure": {"cell": {"a": 9.251, "c": 26.944}, "sites": [["Cs", "9d", 0.5, 0, 0.5], ["Ce", "9e", 0.5, 0, 0], ["Th", "3a", 0, 0, 0], ["Te", "6c", 0, 0, 0.268], ["Te", "18h", 0.164, 0.836, 0.0647]], "relaxed_in": "r²SCAN+rVV10", "starting_structure": "a calculated one from the Alexandria database"}, "values": {"band_gap_eV": 2.1, "gap_type": "between opposite spins", "valence_top_at": "Γ", "conduction_bottom_at": "Γ", "least_direct_gap_eV": 2.13, "least_direct_gap_at": "Γ", "band_gap_with_spin_orbit_eV": null}, "ground_state": {"method": "r²SCAN+rVV10", "program": "dft", "energy_above_hull_meV_per_atom": 10, "band_gap_eV": 0.97, "band_gap_with_spin_orbit_eV": 0.9, "magnetic_order": "ferromagnetic", "kind_of_order_is_decided_in_this_method": false}, "notes_on_the_results": {"notes": ["The valence top is in the minority spin, and the conduction bottom in the other.", "HSE06 with spin–orbit coupling isn't set up here for magnets. The change that the coupling makes in r²SCAN+rVV10 would leave a gap of 2.03 eV, but what it does to this partly filled shell there needn't hold in HSE06.", "The remaining notes are on the crystal's structure and ground state.", "The magnetic order is undecided, since the lowest states are too close to rank with confidence.", "The magnetic order is in doubt, since the runs that ranked the orders may have filled the orbitals differently."]}, "run_times": {"this_property": ["HSE06 single point with band energies (15 atoms, 16 k-points, bands at 2 k-points, spin-polarised): 8.6 min on 16 vCPUs (Intel Xeon)."]}}